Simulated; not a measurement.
{"formula": "RbLi3U4S12", "space_group": "Im-3", "property": "refractive index and optical absorption", "method": {"name": "r²SCAN by independent particles, moved to HSE06's gap, without excitons, local fields, phonons or spin–orbit coupling", "program": "dft", "known_error": "We have no test on magnets, and in our tests on 54 other crystals with direct gaps over 1.2 eV, it missed the refractive index measured below the gap by 3% on average."}, "notes": ["In a magnet one shift for all transitions is crude, and those within an ion's own shell, which colour many such crystals, are missing. With uranium, spin–orbit coupling could lower the edge by anything from almost nothing to about 1.2 eV, and no value from this spectrum is corrected for that. If p, d or f levels of uranium form a band edge, spin–orbit coupling mixes them, which can brighten a weak or forbidden transition, though not one that parity forbids. r²SCAN misplaces the f levels of uranium, so the transitions from or to them are unreliable.", "Spin–orbit coupling, which is left out, splits a partly filled f shell, and may change the gap and this spectrum markedly.", "The onsets share the error of HSE06's gap. We have no test on such magnets, and in our tests on four magnetic dioxides of actinides HSE06 missed the measured gap by 0.3 eV on average.", "The remaining notes are on the crystal's structure and ground state.", "A partly filled 5f shell has several states in r²SCAN, and a calculation can end in one that is up to 0.1 eV per atom above the lowest, with another gap and another ranking of the magnetic orders.", "The ground state's moments on uranium are the spins alone, without the orbital moments that spin–orbit coupling brings. The real moments on uranium, and their order, may be quite different, or they may vanish.", "r²SCAN puts the filled 5f levels of uranium too high and the empty ones too low, so the real gap may be much wider than r²SCAN's.", "With spin–orbit coupling a gap in r²SCAN is usually too narrow, so it needn't be nearer the real one than the gap without.", "r²SCAN can choose the wrong magnetic order, or give one to a crystal that really has none."], "caution": "Some of these results are doubtful; see the notes after them.", "values": {"refractive_index_at_long_wavelengths": 2.66, "electronic_permittivity": 7.07, "refractive_index_at_589_nm": 3.06, "abbe_number": null, "onset_of_direct_absorption_at_1_per_μm_eV": 2.52, "onset_above_band_gap_eV": 0.31, "onset_of_direct_absorption_at_10_per_μm_eV": 2.57, "direct_absorption_at_589_nm_per_μm": 0, "efficiency_of_an_ideal_solar_cell_0.5_μm_thick_by_direct_absorption_percent": 11.9}, "structure": {"cell": {"a": 9.862}, "sites": [["Rb", "2a", 0, 0, 0], ["Li", "6b", 0, 0.5, 0.5], ["U", "8c", 0.25, 0.25, 0.25], ["S", "24g", 0, 0.1824, 0.3078]], "relaxed_in": "r²SCAN", "starting_structure": "a calculated one from the Alexandria database"}, "ground_state": {"method": "r²SCAN", "program": "dft", "energy_above_hull_meV_per_atom": 78, "magnetic_order": "antiferromagnetic"}, "notes_on_the_results": {"notes": ["Every transition is moved up by 0.98 eV, which makes the least direct gap 2.23 eV, as in HSE06. The band gap in HSE06 is 2.21 eV, and without phonons nothing is absorbed between the two.", "The transition across r²SCAN's least direct gap is forbidden or nearly so: its Kane energy 2|p|²/m is under 0.01 eV. The first transition at that point whose mean Kane energy is 1 eV or more lies 0.55 eV higher.", "Up to 9 eV, the mean ε₂, smoothed by 0.1 eV, has peaks of 8.3 at 3.1 eV, 7.5 at 4.9 eV, 6.9 at 5.7 eV and 6.4 at 6.5 eV.", "The index rises by 0.9843 from 656 to 486 nm, for an Abbe number of 2.1, which doesn't count, since the crystal absorbs at or near those wavelengths.", "Sunlight (AM1.5G) offers 10.5 mA/cm² above the band gap of 2.21 eV, of which a film 500 nm thick on a mirror, with no reflection at its front, absorbs 6.8. With only the radiative loss of a perfect absorber with that gap, a film's efficiency would be 11.9%.", "The remaining notes are on the crystal's structure and ground state.", "The ground state's band edges weren't searched for again with spin–orbit coupling, so its gap with that may be too wide."]}, "run_times": {"this_property": ["HSE06 single point, 2 runs (40 atoms, 2×2×2 k-mesh, spin-polarised): 7.9 to 16 min each on 32 vCPUs (Intel Xeon).", "PBEsol+U single point, 2 runs (40 atoms, 4 k-points, spin-polarised): 53 s to 2.0 min each on 4 vCPUs (Intel Xeon).", "PBEsol+U search for the lowest filling of the orbitals (40 atoms, 4 k-points, spin-polarised, light settings): 66 s on 4 vCPUs (Intel Xeon).", "r²SCAN single point with independent-particle optics, 2 runs (40 atoms, 108 k-points, spin-polarised): 2.8 min (1 k-point for the optics, 154 empty bands) and 66 min (271 empty bands, k·p interpolation between the k-points) on 16 vCPUs (Intel Xeon).", "Together these used 31 vCPU-hours."]}}